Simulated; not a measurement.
{"formula": "SrTi(BO3)2", "space_group": "R-3", "property": "Seebeck coefficient against doping and temperature", "of": {"carriers": "electrons"}, "method": {"name": "Boltzmann equation at a constant relaxation time, on r²SCAN's bands with spin–orbit coupling", "program": "The DFT code and BoltzTraP2 26.3.1", "known_error": "In our only tests with gaps over 1 eV in r²SCAN, on three oxides and TiCoSb, whose gaps reach 2.2 eV, it fell short of all 14 measured coefficients, typically by a third."}, "notes": ["BoltzTraP2 interpolated the bands from 145 k-points that symmetry leaves distinct, and misses further points near the edges by about 1 meV.", "Each mass is that of one parabolic band with as many electrons and the same conductivity or Seebeck coefficient.", "The values without an axis are for grains of all orientations side by side.", "While one sign of carrier conducts, the coefficient depends on how the relaxation time changes with energy, and not on its length. The second set of values has scattering in proportion to the density of states, which in doped crystals missed measurements by more, nearly always falling short, and sometimes had the wrong sign.", "Doping only moves the Fermi level in the static crystal's bands, which is crude at 10²¹ per cm³. Phonon drag and polarons are left out, and whether the crystal can be so doped or so heated isn't calculated.", "The remaining notes are on the crystal's structure and ground state.", "In a wide-gap oxide of Ti, V, Nb, Ta, Mo or W, the gap in r²SCAN is typically 0 to 15% below the measured edge of absorption, by our tests."], "caution": "Some of these results are doubtful; see the notes after them.", "values": {"net_doping_per_cm3": [1e+18, 1e+19, 1e+20, 1e+21], "seebeck_coefficient_microvolt_per_K": {"300 K": [-689, -491, -296, -126], "600 K": [-808, -609, -412, -226], "900 K": [-865, -666, -468, -274]}, "seebeck_coefficient_with_scattering_by_density_of_states_microvolt_per_K": {"300 K": [-626, -428, -235, -62], "600 K": [-726, -528, -330, -140], "900 K": [-788, -590, -392, -197]}, "seebeck_coefficient_by_axis_microvolt_per_K": {"a": {"300 K": [-690, -492, -296, -125], "600 K": [-806, -608, -411, -224], "900 K": [-862, -664, -466, -271]}, "c": {"300 K": [-663, -466, -274, -145], "600 K": [-845, -647, -451, -273], "900 K": [-916, -717, -520, -326]}}, "conductivity_over_relaxation_time_1e18_per_ohm_m_s": {"300 K": [0.0071, 0.071, 0.69, 5.7], "600 K": [0.0043, 0.043, 0.43, 3.8], "900 K": [0.0029, 0.029, 0.29, 2.7]}, "conductivity_over_relaxation_time_by_axis_1e18_per_ohm_m_s": {"a": {"300 K": [0.01, 0.1, 1.0, 8.3], "600 K": [0.0063, 0.062, 0.62, 5.5], "900 K": [0.0042, 0.042, 0.41, 3.9]}, "c": {"300 K": [0.00076, 0.0075, 0.071, 0.5], "600 K": [0.00049, 0.0048, 0.048, 0.45], "900 K": [0.0004, 0.004, 0.04, 0.39]}}, "fermi_level_above_the_conduction_band_bottom_eV": {"300 K": [-0.14, -0.08, -0.02, 0.06], "600 K": [-0.36, -0.25, -0.12, 0.0], "900 K": [-0.62, -0.44, -0.26, -0.07]}, "conductivity_mass_in_electron_masses": {"300 K": [4.0, 4.0, 4.1, 4.9], "600 K": [6.5, 6.5, 6.6, 7.3], "900 K": [9.7, 9.7, 9.8, 10]}, "seebeck_mass_in_electron_masses": {"300 K": [4.5, 4.6, 4.6, 4.8], "600 K": [5.7, 5.7, 5.7, 6.0], "900 K": [5.9, 5.9, 5.9, 5.9]}, "highest_power_factor_over_relaxation_time_1e10_W_per_m_K2_s": {"300 K": 9.2, "600 K": 20, "900 K": 20}, "doping_at_that_power_factor_per_cm3": {"300 K": 6e+20, "600 K": 1e+21, "900 K": 1e+21}, "seebeck_coefficient_at_that_power_factor_microvolt_per_K": {"300 K": -156, "600 K": -226, "900 K": -274}, "gap_of_these_bands_eV": 3.48}, "structure": {"cell": {"a": 4.916, "c": 16.144}, "sites": [["Sr", "3a", 0, 0, 0], ["Ti", "3b", 0, 0, 0.5], ["B", "6c", 0, 0, 0.2352], ["O", "18f", 0.026, 0.4291, 0.9045]], "relaxed_in": "r²SCAN", "starting_structure": "a calculated one, made by putting other elements into a structure from the Materials Project or the Crystallography Open Database and relaxing it with the learned potential PET-OMat"}, "ground_state": {"method": "r²SCAN", "program": "dft", "energy_above_hull_meV_per_atom": 8, "magnetic_order": "none"}, "notes_on_the_results": {"notes": ["The bands have a gap of 3.48 eV, against a gap of 3.48 eV without spin–orbit coupling.", "Within 0.3 eV of their bottom, the conduction bands have minima at Γ (one valley), at Γ (one valley, 0.15 eV higher) and at Γ (one valley, 0.17 eV higher).", "The highest power factor is sought among the dopings of 10¹⁷ to 10²¹ per cm³ that give the coefficient the carriers' own sign, and leave the Fermi level within 0.5 eV of the gap. At 600 and 900 K it is still rising at one of those limits."]}, "run_times": {"this_property": ["r²SCAN+SOC single point with band energies, 2 runs (10 atoms, 98 k-points): 5 s (bands at 74 k-points) and 22 s (bands at 111 k-points) on 16 vCPUs.", "BoltzTraP2, band interpolation and Boltzmann transport (10 atoms, 11 bands, 145 irreducible k-points): 10 s on 4 vCPUs (AMD EPYC).", "BoltzTraP2, band interpolation and search for valleys (10 atoms, 11 bands, 145 irreducible k-points): 4 s on 4 vCPUs (AMD EPYC).", "Together these used 8.1 vCPU-minutes."]}}